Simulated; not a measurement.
{"formula": "YFeNiP2", "space_group": "I-4m2", "property": "Bader charges", "method": {"name": "r²SCAN, with Bader's analysis of the density", "program": "our DFT code", "known_error": "In our tests on over 100 crystals, our DFT code's and VASP's mean charges of an element differed by 0.01 e in the median, and by about 0.3 e at most, in perchlorates, where our DFT code's match a calculation with all the electrons."}, "notes": ["A Bader charge is not an oxidation state: in a salt it's usually smaller, and in an alloy it also counts how the atoms share the space.", "Our own script averages the atoms' charges, and gives any maximum of the density on a bond between two like atoms of a non-metal or metalloid to those atoms.", "Electrons between the atoms, as in an electride, count as an atom's unless the density has a maximum there.", "The remaining notes are on the crystal's structure and ground state.", "r²SCAN puts the magnetic metals Cr, Fe and Co too low in energy beside many of their compounds, so one that has been made can seem unstable, most of all where that element is among its competing phases.", "r²SCAN can give a metal moments that are too large, or that the real one lacks, and can choose the wrong order."], "caution": "The crystal's structure or ground state is in some doubt; see the notes after the results.", "values": {"mean_charges_e": {"Y": 1.72, "Fe": 0.19, "Ni": -0.08, "P": -0.91}, "mean_basin_volumes_Å3": {"Y": 13.9, "Fe": 11.3, "Ni": 11.6, "P": 16.8}}, "structure": {"cell": {"a": 3.861, "c": 9.447}, "sites": [["Y", "2a", 0, 0, 0], ["Fe", "2c", 0, 0.5, 0.25], ["Ni", "2d", 0, 0.5, 0.75], ["P", "4e", 0, 0, 0.3724]], "relaxed_in": "r²SCAN", "starting_structure": "a calculated one from the Open Quantum Materials Database"}, "ground_state": {"method": "r²SCAN", "program": "our DFT code", "energy_above_hull_meV_per_atom": 41, "magnetic_order": "ferromagnetic", "kind_of_order_is_decided_in_this_method": false}, "notes_on_the_results": {"notes": ["The remaining notes are on the crystal's structure and ground state.", "The magnetic order is undecided, since the lowest states are too close to rank with confidence."]}, "run_times": {"this_property": ["Our DFT code, r²SCAN single point with Bader charges (5 atoms, 1,568 k-points, spin-polarised): 76 s on 4 vCPUs (AMD EPYC)."]}}